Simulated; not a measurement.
{"formula": "Zr2TiNbO", "space_group": "P4/mmm", "property": "plasma frequency and Fermi velocity", "method": {"name": "r²SCAN", "program": "The DFT code and BoltzTraP2 26.3.1", "known_error": "In our tests on 28 metals, its plasma frequencies missed the measured ones by 13% in the median and were mostly too high, most of all in the magnets Fe and FeSn, at 1.7 and 2.6 times the measured."}, "notes": ["BoltzTraP2 interpolated the bands from 231 irreducible k-points. The sums over the Fermi surface are at 300 K, without spin–orbit coupling. The plasma frequency is Drude's, unscreened. All electrons are taken to have one mean free path λ, which isn't calculated. Correlations that make electrons heavier are left out.", "These are the figures of the magnetic order that is given, and can change much with that order."], "caution": "The crystal's structure or ground state is in some doubt; see the notes after the results.", "values": {"plasma_frequency_eV": 4.53, "rms_fermi_velocity_1e5_m_per_s": 4.23, "resistivity_times_mean_free_path_1e-16_ohm_m2": 10.9, "lowest_plasma_frequency_eV": 4.21, "highest_plasma_frequency_eV": 4.68, "resistivity_times_mean_free_path_along_best_axis_1e-16_ohm_m2": 10.4, "resistivity_times_mean_free_path_along_worst_axis_1e-16_ohm_m2": 12.1, "spin_polarisation_of_current_percent": 1}, "structure": {"cell": {"a": 4.595, "c": 3.974}, "sites": [["Zr", "2e", 0, 0.5, 0.5], ["Ti", "1a", 0, 0, 0], ["Nb", "1c", 0.5, 0.5, 0], ["O", "1b", 0, 0, 0.5]], "relaxed_in": "r²SCAN", "starting_structure": "a calculated one from the Alexandria database"}, "ground_state": {"method": "r²SCAN", "program": "dft", "energy_above_hull_meV_per_atom": 79, "magnetic_order": "ferrimagnetic"}, "notes_on_the_results": {"notes": ["The plasma frequency is 4.68 eV in the ab plane and 4.21 along c, with a root mean square of 4.53.", "The resistivity times λ is 10.4 × 10⁻¹⁶ Ω m² in the ab plane and 12.1 along c, with a harmonic mean of 10.9.", "The mean plasma frequency is 3.22 eV for the majority spin and 3.19 eV for the minority spin, which add in squares. In these sums the two spins have 0.41 and 0.32 states per eV and atom, with root-mean-square velocities of 4.02 and 4.48 × 10⁵ m/s. With one relaxation time, the current's spin polarisation is 1%, in favour of the majority spin.", "The remaining notes are on the crystal's structure and ground state.", "DFT often gives a metal weak moments that the real one lacks, so this one's may not be real."]}, "run_times": {"this_property": ["r²SCAN single point with band energies (5 atoms, 1,024 k-points, bands at 90 k-points, spin-polarised): 23 s on 4 vCPUs (AMD EPYC).", "r²SCAN single point with band energies, 2 runs (5 atoms, 1,024 k-points, spin-polarised): 11 s (bands at 320 k-points) and 12 s (bands at 231 k-points) on 16 vCPUs (AMD EPYC).", "BoltzTraP2, band interpolation and Boltzmann transport, 2 runs (5 atoms, 12 bands): 7 s (90 irreducible k-points) and 10 s (231 irreducible k-points) on 4 vCPUs (AMD EPYC).", "Together these used 8.8 vCPU-minutes."]}}